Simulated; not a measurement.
{"formula": "Si2ON2", "space_group": "Cmc2_1", "property": "band gap's change with temperature", "method": {"name": "the non-adiabatic theory of Allen, Heine and Cardona, with r²SCAN's electrons and harmonic phonons from displaced atoms in a supercell, and a learned potential's thermal expansion", "program": "VASP 6.6.1, with our DFT code for the Born charges, the electronic permittivity and the expansion's effect on the gap; UPET 0.3.1 for the learned potentials; phonopy 4.13.0 to test the phonons; and our own scripts for the force constants, the longest polar waves, Fröhlich's estimate and the expansion", "known_error": "In our tests on tetrahedral group IV, III–V and II–VI semiconductors, 12 slopes near 300 K were typically 12% off measurement, mostly too gentle, and 15 zero-point shifts 40% off (most against the values in Miglio et al., arXiv:2011.12765), mostly too large in size, but other crystals may err far more: in LiH the method missed nearly all of the gap's measured fall from 0 to 300 K."}, "notes": ["Each shift, and each change of the cell, is from the static crystal, whose atoms are at rest. A band edge's shift is positive upward in energy. The edges' wave vectors are the ground state's, and a real or warm crystal may order its valleys otherwise. Excitons, spin–orbit coupling and the phonons' anharmonicity are left out.", "The thermal expansion is by the quasi-harmonic approximation to first order, in the learned potential PET-OMAD, on a structure that the potential relaxed and DFT didn't. Its strains are put on the cell that is given, and DFT gives their effect on the gap.", "Such potentials' expansions are typically 10 to 20% off measurement, and sometimes far more, and they often err on which axis expands more.", "The phonons were calculated in one supercell, of 80 atoms and with one wave vector for its electrons, and interpolated to a mesh of 16×16×18, with a correction for longer polar waves.", "A broadening of the levels by 20 meV leaves the polar phonons' part of the slope unsure by about 20%, and usually too steep.", "The interpolation has the atoms' dipoles but not their quadrupoles, which overstates the piezoelectric coupling to sound, and can steepen the gap's fall by a few hundredths of a meV/K.", "Fröhlich's binding, αħω, is what the field of the polar phonons alone would give a carrier at its band edge, and is only for comparison. Its mass is the square of the mean of √m over directions and over the edge's bands, a polar phonon's energy from the edge.", "The gap at 300 K is the ground state's gap plus the shift, so it has that gap's error.", "The remaining notes are on the crystal's structure and ground state.", "The gap in r²SCAN is typically 20 to 30% too narrow, by our tests."], "values": {"slope_at_300_K_meV_per_K": -0.63, "zero_point_shift_meV": -614, "shift_at_300_K_meV": -711, "change_from_0_to_300_K_meV": -97, "band_gap_at_300_K_in_r²SCAN_eV": 4.9, "by_vibrations_at_a_fixed_lattice": {"slope_at_300_K_meV_per_K": -0.59, "zero_point_shift_meV": -544, "shift_at_300_K_meV": -639}, "by_thermal_expansion": {"slope_at_300_K_meV_per_K": -0.03, "zero_point_shift_meV": -70, "shift_at_300_K_meV": -72}, "valence_edge_at_a_fixed_lattice": {"at": "Γ", "slope_at_300_K_meV_per_K": 0.28, "zero_point_shift_meV": 310, "shift_at_300_K_meV": 357}, "conduction_edge_at_a_fixed_lattice": {"at": "Γ", "slope_at_300_K_meV_per_K": -0.31, "zero_point_shift_meV": -234, "shift_at_300_K_meV": -282}, "frohlich_coupling": {"hole": 2.8, "electron": 1.1}, "frohlich_binding_meV": {"hole": 326, "electron": 127}, "frohlich_mass_m_e": {"hole": 3.1, "electron": 0.47}, "mean_electronic_permittivity": 3.2, "mean_static_permittivity": 5.9, "mean_polar_phonon_meV": 118, "mean_phonon_meV": 76, "rms_displacement_along_one_axis_pm": {"N": {"0 K": 4.9, "300 K": 6.5}, "O": {"0 K": 5.6, "300 K": 8.0}, "Si": {"0 K": 3.8, "300 K": 5.4}}, "volume_change_in_a_learned_potential_percent": {"0 K": 0.8, "300 K": 0.84}, "axes_change_at_300_K_in_a_learned_potential_percent": {"a": 0.21, "b": 0.31, "c": 0.31}}, "measured": ["Measured: static permittivity 6.1 (orthorhombic, ceramic, sintered with Li2O additive).", "Measured: static permittivity 6.1 (ceramic, sintered with lithium oxide additive).", "Measured: static permittivity 6.17 (dielectric measurement at 1 MHz)."], "structure": {"cell": {"a": 8.885, "b": 5.502, "c": 4.856}, "sites": [["Si", "8b", 0.1768, 0.1506, 0], ["O", "4a", 0, 0.2108, 0.0513], ["N", "8b", 0.2183, 0.1241, 0.6552]], "relaxed_in": "r²SCAN", "starting_structure": "a measured one from the Crystallography Open Database"}, "ground_state": {"method": "r²SCAN", "program": "our DFT code", "energy_above_hull_meV_per_atom": 0, "band_gap_eV": 5.61, "magnetic_order": "none"}, "notes_on_the_results": {"notes": ["A second learned potential, PET-MAD, gives its own expansion, likewise of a structure that it relaxed, which moves the gap by −67 meV at 0 K and −65 meV at 300 K, with a slope of −0.016 meV/K.", "Halving that mesh moves the shifts at 0 and 300 K by 4 and 0 meV, and the slope by 0.01 meV/K.", "In VASP's runs for the vibrations, the gap between the wave vectors of the ground state's edges is 5.63 eV before any shift."]}, "run_times": {"this_property": ["Our DFT code, r²SCAN single point, 8 runs (10 atoms): from 5 s (72 k-points) to 11 s (300 k-points) on 4 vCPUs (AMD EPYC), summing to 63 s.", "Our DFT code, r²SCAN DFPT permittivity and Born charges with their ground state (10 atoms, 72 k-points, 288-point k-mesh for the field's response in a reduced basis): 73 s on 4 vCPUs (AMD EPYC).", "The learned potential PET-OMAD, relaxation, and quasi-harmonic phonons in supercells (10-atom unit cell): 94 s on 4 vCPUs (AMD EPYC).", "Our DFT code, r²SCAN single point with band energies, 7 runs (10 atoms, 72 k-points, bands at 51 k-points): 6 to 9 s each on 4 vCPUs (AMD EPYC), summing to 50 s.", "The learned potential PET-MAD, relaxation, and quasi-harmonic phonons in supercells (10-atom unit cell): 2.4 min on 4 vCPUs (AMD EPYC)."]}}